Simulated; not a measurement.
{"formula": "InBr3", "space_group": "R-3", "property": "point defect", "of": {"defect": "Se on Br's site"}, "method": {"name": "r²SCAN+rVV10 supercell at one k-point, searched from several starting structures in PBEsol, corrected for its size, and set against HSE06's band edges", "program": "VASP 6.6.1, with our DFT code for the band edges and the permittivity, and pydefect 0.10.1 for the correction", "known_error": "Twenty-four acceptors' levels were 0.26 eV from measured ones on average, and mostly too deep; formation energies were 0.5 eV off for Schottky and Frenkel pairs, nearly all in halides, and a like calculation of neutral oxygen vacancies was 0.8 eV off."}, "notes": ["Charges from +3 to −1 were calculated, in a supercell of 48 atoms whose images lie 12.0 Å apart. There, at one mean-value k-point, away from Γ, VASP relaxed 18 defect structures with PBEsol, and then, with r²SCAN+rVV10, the best at each charge that the defect held. A relaxation stops, often at its first step in the second functional, once it is predicted to gain under 4 meV more in the first or 8 meV in the second, and that gain is counted. One that runs out of steps may have up to 50 meV left. The size correction (after Kumagai and Oba) uses a static permittivity of 4.3 to 8.5 by axis.", "The remaining notes are on the crystal's structure and ground state.", "The gap of a halide in r²SCAN+rVV10 is typically 25 to 35% too narrow, by our tests."], "structure": {"cell": {"a": 6.721, "c": 18.9}, "sites": [["In", "6c", 0, 0, 0.1662], ["Br", "18f", 0.0011, 0.3467, 0.418]], "relaxed_in": "r²SCAN+rVV10", "starting_structure": "a calculated one from the Open Quantum Materials Database"}, "values": {"host_band_gap_eV": 3.81, "stable_charges": [3, 1, 0, -1], "transition_levels": [{"charges": "+3/+1", "above_valence_band_eV": 0.61, "below_conduction_band_eV": 3.2}, {"charges": "+1/0", "above_valence_band_eV": 1.21, "below_conduction_band_eV": 2.59}, {"charges": "0/-1", "above_valence_band_eV": 2.06, "below_conduction_band_eV": 1.75}], "formation_energy_with_fermi_level_at_valence_band_top_eV": {"+3": -1.06, "+2": -0.17, "+1": 0.16, "0": 1.37, "-1": 3.43}, "formation_energy_with_fermi_level_in_mid_gap_eV": 1.37, "growth_for_these_energies": {"favours_the_defect": "most", "chemical_potentials_from_elements_at_0_K_eV": {"Se": -0.67, "Br": -1.08}, "in_equilibrium_with": ["Br₂ gas at 1000 K and 1 bar", "solid InSeBr (structure by analogy)"]}, "unpaired_electrons": {"+3": 0, "+1": 0, "0": 1, "-1": 0}, "capture_of_a_carrier": {"charge_before": -1, "captures": "hole", "zero_phonon_line_eV": 2.06, "relaxation_energy_eV": 0.52, "mean_phonon_energy_meV": 23, "huang_rhys_factor": 22.9, "classical_barrier_to_nonradiative_capture_eV": 1.14, "emission_peak_if_radiative_eV": 1.54, "emission_width_at_300_K_eV": 0.4}}, "ground_state": {"method": "r²SCAN+rVV10", "program": "our DFT code", "energy_above_hull_meV_per_atom": 0, "magnetic_order": "none"}, "notes_on_the_results": {"notes": ["Aligned by the mean electrostatic potential, HSE06's valence-band top lies 0.45 eV below r²SCAN+rVV10's, and its conduction-band bottom 0.19 eV above r²SCAN+rVV10's, whose gap is 3.17 eV with the supercell's settings. Unless it is said below, a deep level stays put while those edges move, so its depth changes by that edge's shift.", "The level (+3/+1) takes more than one electron at once (negative U), and there the charge +2 lies 0.28 eV higher.", "At a charge of −1, it has 2 In at 2.54 Å, where Br had 2 In at 2.69 Å. At a charge of 0, with one unpaired electron and 79% of the atoms' spin on one Se, it has 2 In at 2.68 Å, where Br had 2 In at 2.69 Å. At a charge of +1, it has 1 Br at 2.38 Å and 2 In at 2.65 to 2.81 Å, where Br had 2 In at 2.69 Å, and lies 0.8 Å off the site, and one Br atom has moved 0.9 Å towards the defect's site. At a charge of +3, it has 4 Br at 2.56 to 2.70 Å, where Br had 2 In at 2.69 Å (of which 2 In are now 4.06 Å away), and lies 2.5 Å off the site.", "At a charge of −1 the defect can capture a hole from the valence-band top, which frees 2.06 eV. The atoms then move, by 3.7 amu^½ Å in mass-weighted distance, and give 0.52 eV to phonons, so the emission peaks at 1.54 eV. Of that relaxation, 0.19 eV is the correction for the cell's size, mostly for the ions' polarisation beyond it. The motion and its forces are only those within the cell. By the forces that set off that motion, the phonons' mean energy is 23 meV, and so the Huang–Rhys factor is 23. That makes the band 0.26 eV wide at half its height in the cold, and 0.40 eV at 300 K. The two states' parabolas cross 1.1 eV up, which is the classical barrier to capture without light. Any error in HSE06's gap passes into these energies. Stiff modes rule the phonons' mean energy, so the Huang–Rhys factor is a lower bound. The hole is taken from its band's edge, though by this method it first traps itself in this crystal, by 0.57 eV, which would lower the zero-phonon line by as much. In our tests in GaN, this method's emission peaks were 0.15 to 0.9 eV too low.", "Br₂ is taken as no richer than at 1000 K and 1 bar, and all else is at 0 K. With the Fermi level less than 0.35 eV above the valence-band top, or less than 0.38 eV below the conduction-band bottom, its energy is below zero, so it would form until it had pushed the Fermi level back.", "The size correction reaches 1.9 eV, so the energy at a charge of +3 is less sure. By this method, the last hole at a charge of +3 is bound hardly more deeply, if at all, than one that traps itself in the perfect crystal, which gains 0.57 eV with its self-interaction avoided. So it may belong or pass to the host, and that charge may not be stable. At a charge of +3 it has moved so far that it is really an interstitial beside a vacancy. Only the nearest neighbours are listed, so longer bonds may be left out. HSE06 often makes so wide a gap too narrow, by a few tenths of an eV or, in the widest, by over 2 eV, so levels may lie further from one edge or both than is given, and one just inside the true gap may be missed. The edges' error also passes into the formation energies of charged states, and of those with a shallow or localised carrier."]}, "run_times": {"this_property": ["Our DFT code, r²SCAN single point, 2 runs (8 atoms): 6 s (50 k-points) and 9 s (196 k-points) on 4 vCPUs (Intel Xeon).", "Our DFT code, r²SCAN single point with band energies, 4 runs (8 atoms): from 6 s (50 k-points, bands at 18 k-points) to 8 s (50 k-points, bands at 41 k-points) on 4 vCPUs (Intel Xeon), summing to 27 s.", "Our DFT code, HSE06 single point with band energies (8 atoms, 25 k-points, bands at 5 k-points): 52 s on 16 vCPUs (Intel Xeon).", "Our DFT code, r²SCAN DFPT Γ-point phonons, permittivity and Born charges with their ground state (8 atoms, 50 k-points, further k-points of its own for the field's response): 34 s on 16 vCPUs (Intel Xeon).", "pydefect, finite-size charge corrections, 20 runs: 2 to 5 s each on 4 vCPUs, summing to 47 s.", "Its runs, timed or not, include those on the perfect crystal, and any on an element, but not those behind its hull of competing phases."]}}